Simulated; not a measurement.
{"formula": "Li6CoF8", "space_group": "Fm-3m", "property": "refractive index and optical absorption", "method": {"name": "r²SCAN+U by independent particles, moved to HSE06's gap, without excitons, local fields, phonons or spin–orbit coupling", "program": "dft", "known_error": "We have no test on magnets, and in our tests on 54 other crystals with direct gaps over 1.2 eV, it missed the refractive index measured below the gap by 3% on average."}, "notes": ["In a magnet one shift for all transitions is crude, and those within an ion's own shell, which colour many such crystals, are missing. Its magnetic order, with its orbitals, has less symmetry than the given structure, and so adds to any difference between polarisations. Domains, or warmth, would average that part out.", "The onsets share the error of HSE06's gap. In our tests on 44 magnetic insulators of 3d metals, HSE06 missed the measured gap, mostly an edge of absorption, by 0.7 eV on average, and was usually too wide.", "The remaining notes are on the crystal's structure and ground state.", "In our tests on five chlorides and bromides, the gap in r²SCAN with a U was up to 1.5 eV too narrow. We have tested no fluoride, whose gap may be several eV too narrow.", "r²SCAN+U can choose the wrong magnetic order, or give one to a crystal that really has none."], "structure": {"cell": {"a": 8.166}, "sites": [["Li", "24d", 0, 0.25, 0.25], ["Co", "4a", 0, 0, 0], ["F", "8c", 0.25, 0.25, 0.25], ["F", "24e", 0.2445, 0, 0]], "relaxed_in": "r²SCAN+U (U = 2.3 eV on Co)", "starting_structure": "a guess, made by putting other elements into a known structure and scaling its cell"}, "values": {"refractive_index_at_long_wavelengths": 1.42, "electronic_permittivity": 2.02, "refractive_index_at_589_nm": 1.43, "abbe_number": 100, "onset_of_direct_absorption_at_1_per_μm_eV": 7.15, "onset_above_band_gap_eV": 2.12, "onset_of_direct_absorption_at_10_per_μm_eV": 9.37, "direct_absorption_at_589_nm_per_μm": 0, "efficiency_of_an_ideal_solar_cell_0.5_μm_thick_by_direct_absorption_percent": 0.0}, "ground_state": {"method": "r²SCAN+U", "program": "dft", "energy_above_hull_meV_per_atom": 49, "magnetic_order": "antiferromagnetic"}, "notes_on_the_results": {"notes": ["Every transition is moved up by 1.16 eV, which makes the least direct gap 5.04 eV, as in HSE06. That is also its band gap, to within 0.02 eV.", "The transition across r²SCAN+U's least direct gap is forbidden or nearly so: its Kane energy 2|p|²/m is under 0.01 eV. No transition at that point up to 3.0 eV higher has a mean Kane energy of 1 eV.", "Direct absorption that is under 1 per μm, but can still matter in a thick piece, begins at the least direct gap of 5.04 eV.", "Some polarisation reaches 1 per μm at 7.07 eV, and at 7.15 eV all of them do, a spread of 0.09 eV. In between, the strongest absorption falls back to 0.98 per μm, at 7.13 eV.", "Up to 12 eV, the mean ε₂, smoothed by 0.1 eV, has peaks of 0.21 at 8.5 eV and 0.91 at 10.2 eV."]}, "run_times": {"this_property": ["HSE06 single point with band energies (30 atoms, 24 k-points, bands at 6 k-points, spin-polarised): 2.1 min on 16 vCPUs (Intel Xeon).", "r²SCAN+U single point with independent-particle optics (30 atoms, 216 k-points, 171 bands, k·p interpolation between the k-points, spin-polarised): 98 s on 16 vCPUs (Intel Xeon).", "r²SCAN+U single point with independent-particle optics (30 atoms, 216 k-points, 1 k-point for the optics, 55 empty bands, spin-polarised): 1.7 min on 16 vCPUs (Intel Xeon).", "Together these used 88 vCPU-minutes."]}}